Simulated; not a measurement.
{"formula": "Rb2MnSnCl6", "space_group": "Fm-3m", "property": "magnetocrystalline anisotropy and orbital moments", "method": {"name": "r²SCAN with spin–orbit coupling, in the projected form, by second variation", "program": "dft", "known_error": "On insulators with first-row d³ or high-spin d⁵ ions in our tests, it missed the measured anisotropy by up to 0.35 meV per magnetic atom. On eight of those in the DFT code, second variation missed by up to 0.13 meV, which was half of that crystal's measured value, and gave the wrong sign for one with a tiny anisotropy. r²SCAN has no unique form for spins that can tilt. On 60 random magnets with small cells, in the DFT code but with older PAW data and coarser k-meshes, the spin–orbit part in its multicollinear form, which we trust less, differed from the projected form's by a median of 21%, and had the other sign for 6. In the projected form, second variation came within 10% of self-consistent runs for 56 of the 58 of those that had both."}, "notes": ["In the calculated order, spins are opposed in half of the Mn–Mn pairs at 7.44 Å and in all at 10.53 Å. The real crystal's pattern can be another.", "Spin–orbit coupling is added to the collinear state by second variation. In r²SCAN the spin moments within atomic spheres are Mn ±4.39 μB. This calculation leaves out the U, so its moments and gap differ from the ground state's. Without spin–orbit coupling, and on a rough k-mesh, the gap is about 2.6 eV.", "The anisotropy is for 0 K, and includes the dipolar energy. We haven't tested the orbital moments against measurements.", "The remaining notes are on the crystal's structure and ground state.", "In our tests on five chlorides and bromides, the gap in r²SCAN with a U was up to 1.5 eV too narrow.", "r²SCAN+U+rVV10 can choose the wrong magnetic order, or give one to a crystal that really has none."], "caution": "Some of these results are doubtful; see the notes after them.", "structure": {"cell": {"a": 10.526}, "sites": [["Rb", "8c", 0.25, 0.25, 0.25], ["Mn", "4a", 0, 0, 0], ["Sn", "4b", 0.5, 0.5, 0.5], ["Cl", "24e", 0.238, 0, 0]], "relaxed_in": "r²SCAN+U+rVV10 (U = 1.7 eV on Mn)", "starting_structure": "a calculated one from the Alexandria database"}, "values": {"anisotropy_constant_MJ_per_m3": -0.013, "anisotropy_energy_meV_per_magnetic_atom": -0.024, "easy_plane_at_right_angles_to": "[1 1 −1]", "direction_is_clear_of_the_known_error": false, "orbital_moments_μB": {"spins along [1 1 −1]": {"Mn": 0.006}, "spins along [1 −1 0]": {"Mn": 0.006}}}, "ground_state": {"method": "r²SCAN+U+rVV10", "program": "dft", "energy_above_hull_meV_per_atom": 41, "magnetic_order": "antiferromagnetic"}, "notes_on_the_results": {"notes": ["The spins come out lying in the plane at right angles to [1 1 −1]. Along [1 1 −1] they cost 0.0239 meV per magnetic atom more, so K = −0.0131 MJ/m³. K is less than semilocal functionals usually miss by in an insulator, so which direction is easier isn't settled. The order has less symmetry than the crystal, and this is for the domain whose spins are reversed by the shortest step along [110] and kept by that along [011].", "In meV per magnetic atom, the energy along [1 −1 0] less that along [1 1 −1] is made of −0.0006 from spin–orbit coupling in second variation and −0.0232 from the dipolar fields between the atoms (without a sample's shape). Half the change in each element's spin–orbit energy is Rb +0.0000, Mn +0.0007, Sn −0.0004, Cl −0.0007. That splits what two elements cause together equally between them, and would add up to the first part if second order were exact. Here the shares add up to −0.0004, which is far from it, so they are at best a rough guide to which element causes the anisotropy.", "Orbital moments are means over a site's atoms, projected on orthogonalised (Löwdin) atomic orbitals, in second variation, and positive where parallel to the atom's spin.", "The dipolar part is summed over the spin density of the run without spin–orbit coupling. It leaves out each atom's field on itself, taking an atom to be all the points that lie nearest to it.", "In its projected form, r²SCAN sees the spin density only along the direction that is being tested, so a tilt of the spins away from that direction has no exchange field.", "The finest k-mesh has 200 points, with a smearing of 0.05 eV. The directions are compared by their free energies at that smearing. The PAW data and the cutoff, of 528 eV, are the defaults of the DFT code."]}, "run_times": {"this_property": ["r²SCAN single point (20 atoms, 25 k-points, spin-polarised): 7 s on 8 vCPUs (Intel Xeon).", "NumPy and SciPy, dipolar sum over the spin density: 8 s on 8 vCPUs (Intel Xeon).", "r²SCAN single point with force-theorem magnetic anisotropy, continued from the converged state, 2 runs (20 atoms, 25 k-points, spin-polarised): 20 s and 52 s (200-point k-mesh for the non-self-consistent bands) on 8 vCPUs (Intel Xeon).", "Together these used 12 vCPU-minutes."]}}